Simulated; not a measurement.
{"formula": "Ca3Mg4Ag4", "space_group": "Immm", "property": "relaxed structure and formation energy", "method": {"name": "r²SCAN", "program": "dft", "known_error": "On alloys and other crystals with few anions or none in our tests, it missed measured formation enthalpies by 0.05 eV per atom and volumes by 1.5% on average. Its competing phases and elements may have used any of our builds. Put on one zero, their energies agreed within 0.13 meV per atom in nine of ten, but about one magnetic run in fifty ended in another state."}, "notes": ["A learned potential took the relaxation's first steps, and DFT finished it. No distortion of lower symmetry was looked for, except any that an order of spins or orbitals brings, so the crystal may be unstable against one.", "The hull is built from a list of measured and predicted phases of these elements, in the same method. Most of those were relaxed by a learned potential and then loosely by DFT, which in a few left the potential's cell as it was.", "In our tests the cohesive energies of 22 transition metals missed by 0.4 eV per atom on average, and a compound carries its elements' errors in proportion.", "The states at the Fermi level are averaged over about 0.1 eV.", "A label such as Ca1 counts that element's sites, in the structure's order.", "The formation energy is relative to fcc Ca, hcp Mg and fcc Ag.", "Our list of phases has no other structure of this formula, so none was compared."], "structure": {"cell": {"a": 4.391, "b": 8.032, "c": 15.079}, "sites": [["Ca", "2a", 0, 0, 0], ["Ca", "4j", 0.5, 0, 0.3791], ["Mg", "8l", 0, 0.3057, 0.3256], ["Ag", "4h", 0, 0.1802, 0.5], ["Ag", "4i", 0, 0, 0.223]], "relaxed_in": "r²SCAN", "before_relaxation": {"source": "a calculated one from the Alexandria database", "space_group": "Immm", "cell": {"a": 4.477, "b": 7.981, "c": 15.152}, "sites": [["Ca", "2a", 0, 0, 0], ["Ca", "4j", 0.5, 0, 0.3791], ["Mg", "8l", 0, 0.3052, 0.3255], ["Ag", "4h", 0, 0.1837, 0.5], ["Ag", "4i", 0, 0, 0.2226]]}}, "values": {"formation_energy_eV_per_atom": -0.228, "energy_above_hull_meV_per_atom": 29, "cohesive_energy_eV_per_atom": 2.46, "band_gap_eV": 0.0, "states_at_fermi_level_per_eV_per_atom": 0.49, "unenhanced_sommerfeld_coefficient_mJ_per_K2_per_mol_of_atoms": 1.16, "density_g_per_cm3": 4.05, "volume_Å3_per_atom": 24.17, "magnetic_order": "none", "dimensions_of_bonding": 3, "is_polar": false, "nearest_neighbours_Å": {"Mg–Ag": 2.79, "Ca–Ag": 3.2}, "neighbours": {"Ca1": "6 Ag (2 at 3.36 and 4 at 3.38 Å) and 8 Mg at 3.76 Å", "Ca2": "6 Ag (4 at 3.20 and 2 at 3.22 Å), 6 Mg (4 at 3.39 and 2 at 3.46 Å) and 1 Ca at 3.65 Å", "Mg": "4 Ag (2 at 2.79, 1 at 2.82 and 1 at 2.90 Å), 3 Mg (1 at 3.12 and 2 at 3.29 Å) and 5 Ca (2 at 3.39, 1 at 3.46 and 2 at 3.76 Å)", "Ag1": "2 Mg at 2.82 Å, 1 Ag at 2.89 Å and 6 Ca (4 at 3.20 and 2 at 3.38 Å)", "Ag2": "6 Mg (4 at 2.79 and 2 at 2.90 Å) and 3 Ca (2 at 3.22 and 1 at 3.36 Å)"}, "lowest_mixture_of_other_formulas": [{"formula": "CaMgAg", "space_group": "Pnma", "share_of_atoms": 0.818, "formation_energy_eV_per_atom": -0.267, "structure_is_from": "OQMD"}, {"formula": "MgAg", "space_group": "Pm-3m", "share_of_atoms": 0.182, "formation_energy_eV_per_atom": -0.211, "structure_is_from": "the Materials Project"}], "energy_above_that_mixture_meV_per_atom": 29}, "notes_on_the_results": {"notes": ["The relaxed crystal is itself among the listed phases, one from Alexandria.", "No lower state came from starting with parallel or opposed spins."]}, "run_times": {"relaxation_and_ground_state": ["The learned potential PET-MAD, first guess at the structure, which DFT may not use (11 atoms): 10 s on 4 vCPUs (Intel Xeon).", "r²SCAN single point, 8 runs (11 atoms): from 10 s (128 k-points, light settings) to 27 s (135 k-points, spin-polarised, light settings) on 4 vCPUs (AMD EPYC), summing to 2.5 min.", "r²SCAN single point, 4 runs: from 9 s (11 atoms, 384 k-points) to 21 s (22 atoms, 64 k-points, spin-polarised, light settings) on 16 vCPUs (AMD EPYC), summing to 65 s.", "r²SCAN relaxation, 2 runs (11 atoms): 10 s (135 k-points, 4 steps) and 17 s (384 k-points, 5 steps) on 16 vCPUs (AMD EPYC).", "r²SCAN single point with band energies (11 atoms, 192 k-points, bands at 176 k-points): 18 s on 16 vCPUs (AMD EPYC).", "Together these used 40 vCPU-minutes."]}}